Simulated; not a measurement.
{"formula": "Ca3WO6", "space_group": "P2_1/c", "property": "elastic stiffness", "method": {"name": "r²SCAN, from the stresses under strains of about 1% with the atoms relaxed, at 0 K", "program": "dft", "known_error": "In our tests of r²SCAN on semiconductors and insulators without moments, the bulk modulus was typically 6% from the measured one (167 crystals), and the shear modulus 4%, mostly too high (57)."}, "notes": ["The constants are the independent ones, in Voigt's notation, with x along a and y in the plane of a and b.", "The first three moduli are a polycrystal's, as Hill's means of Reuss's and Voigt's bounds, and they give the sound speeds and the Debye temperature. The hydrostatic bulk modulus is a single crystal's, in the limit of zero pressure. The minimum conductivity is Cahill's estimate of what vibrations alone would carry in the same solid fully disordered, at high temperature, and isn't the crystal's.", "An elastically stable crystal can still have unstable vibrations.", "The values leave out spin–orbit coupling.", "The remaining notes are on the crystal's structure and ground state.", "A real form can lie above another if it is made at high pressure or temperature. DFT can also misrank two forms, as r²SCAN puts rutile above anatase, and hcp Co above bcc.", "In a wide-gap oxide of Ti, V, Nb, Ta, Mo or W, the gap in r²SCAN is typically 0 to 15% below the measured edge of absorption, by our tests."], "caution": "The crystal's structure or ground state is in some doubt; see the notes after the results.", "values": {"bulk_modulus_GPa": 132, "shear_modulus_GPa": 69.5, "young_modulus_GPa": 177, "poisson_ratio": 0.28, "elastically_stable": true, "elastic_constants_GPa": {"C11": 221, "C12": 100, "C13": 76.2, "C22": 247, "C23": 75.0, "C33": 220, "C44": 74.2, "C55": 62.4, "C66": 72.9, "C15": -0.4, "C25": -16.4, "C35": 20.3, "C46": -6.2}, "density_g_per_cm3": 5.18, "hydrostatic_bulk_modulus_GPa": 131, "bulk_modulus_bounds_GPa": [131, 132], "shear_modulus_bounds_GPa": [68.1, 71.0], "universal_anisotropy_index": 0.22, "bulk_over_shear_modulus": 1.9, "young_moduli_along_x_y_z_GPa": [169, 186, 177], "linear_compressibilities_along_x_y_z_per_TPa": [2.55, 2.08, 2.99], "longitudinal_sound_speed_km_per_s": 6.59, "transverse_sound_speed_km_per_s": 3.66, "mean_sound_speed_km_per_s": 4.08, "debye_temperature_K": 519, "minimum_lattice_thermal_conductivity_W_per_m_K": 1.4}, "structure": {"cell": {"a": 5.527, "b": 5.814, "c": 9.692, "beta": 124.47}, "sites": [["Ca", "2a", 0, 0, 0], ["Ca", "4e", 0.2265, 0.0585, 0.7431], ["W", "2d", 0.5, 0, 0.5], ["O", "4e", 0.1658, 0.1754, 0.4497], ["O", "4e", 0.2609, 0.7251, 0.4279], ["O", "4e", 0.3911, 0.0546, 0.2753]], "relaxed_in": "r²SCAN", "starting_structure": "a measured one from the Crystallography Open Database"}, "ground_state": {"method": "r²SCAN", "program": "dft", "energy_above_hull_meV_per_atom": 8, "magnetic_order": "none"}, "notes_on_the_results": {"notes": ["The remaining notes are on the crystal's structure and ground state.", "The crystal lies 8 meV per atom above another structure of this formula, one from the Materials Project in space group R-3."]}, "run_times": {"this_property": ["r²SCAN relaxation in a fixed cell for the elastic constants, 9 runs (20 atoms, 72 k-points): from 13 s (1 step) to 75 s (6 steps) on 16 vCPUs, summing to 5.2 min."]}}